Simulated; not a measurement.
{"formula": "Mo9Ni7P6", "space_group": "P-1", "property": "Bader charges", "method": {"name": "r²SCAN, with Bader's analysis of the density", "program": "our DFT code", "known_error": "In our tests on over 100 crystals, our DFT code's and VASP's mean charges of an element differed by 0.01 e in the median, and by about 0.3 e at most, in perchlorates, where our DFT code's match a calculation with all the electrons."}, "notes": ["Sites are numbered by element in the order of the structure's list, and are given only where an element's atoms differ by 0.05 e or more.", "A Bader charge is not an oxidation state: in a salt it's usually smaller, and in an alloy it also counts how the atoms share the space.", "Our own script averages the atoms' charges, and gives any maximum of the density on a bond between two like atoms of a non-metal or metalloid to those atoms.", "Electrons between the atoms, as in an electride, count as an atom's unless the density has a maximum there."], "values": {"mean_charges_e": {"Mo": 0.71, "Ni": -0.12, "P": -0.92}, "charges_of_unlike_sites_e": {"Mo1": 0.67, "Mo2": 0.75, "Mo3": 0.71, "Mo4": 0.69, "Mo5": 0.71, "Ni1": -0.17, "Ni2": -0.14, "Ni3": -0.15, "Ni4": -0.05, "P1": -0.98, "P2": -0.9, "P3": -0.89}, "mean_basin_volumes_Å3": {"Mo": 13.4, "Ni": 10.7, "P": 13.4}}, "structure": {"cell": {"a": 6.985, "b": 7.007, "c": 7.031, "alpha": 68.86, "beta": 72.61, "gamma": 60.48}, "sites": [["Mo", "1a", 0, 0, 0], ["Mo", "2i", 0.0578, 0.1364, 0.5531], ["Mo", "2i", 0.0744, 0.5305, 0.1545], ["Mo", "2i", 0.3004, 0.0529, 0.1605], ["Mo", "2i", 0.4352, 0.7169, 0.861], ["Ni", "1f", 0.5, 0, 0.5], ["Ni", "2i", 0.2198, 0.417, 0.4952], ["Ni", "2i", 0.3559, 0.3812, 0.83], ["Ni", "2i", 0.3665, 0.7154, 0.5035], ["P", "2i", 0.1003, 0.7348, 0.7677], ["P", "2i", 0.2982, 0.1291, 0.7748], ["P", "2i", 0.3002, 0.6664, 0.2362]], "relaxed_in": "r²SCAN", "starting_structure": "a calculated one from the Materials Project"}, "ground_state": {"method": "r²SCAN", "program": "our DFT code", "energy_above_hull_meV_per_atom": 19, "magnetic_order": "none"}, "run_times": {"this_property": ["Our DFT code, r²SCAN single point with Bader charges (22 atoms, 7×7×7 k-mesh): 58 s on 16 vCPUs (AMD EPYC)."]}}